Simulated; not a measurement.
{"material": "amorphous SiO₂/largely crystalline HfO₂ with an oxide layer of Tl", "family": "dipole layers between amorphous silica and largely crystalline hafnia", "design": {"dopant": "Tl", "codopant": null, "share": 50}, "added_cations_1e14_per_cm2": {"Tl": 7.26}, "method": "Learned potentials made this structure. NEP89 quenched the two films, and PET-MAD relaxed them, and then, with every mass set to 25 u, melted the middle of the stack at 5000 K, held it at 3200 K for 4.5 ps, cooled it to 1400 K in 9 ps and then to 100 K, and relaxed it. r²SCAN at 500 eV (PAW, Γ point, dipole correction) then relaxed it for up to 12 steps, towards 0.12 eV/Å. Atoms tagged 0 stayed where the potentials put them, and those tagged 2 moved as one body. The undoped stacks' and crystalline oxides' values were calculated beforehand in the DFT code, with the same PAW files. A threshold shift is the vacuum step of a blank, which is the same stack with a layer of HfO₂, less this stack's.", "check_against_measurements": "This method missed its check: for six elements, differences between mean shifts were 0.32 V off, where 0.25 was allowed and predicting no change gives 0.44. That supports a large change's direction, and not its size. The other quantities are unchecked. No measured shift was compared for Tl.", "limits": "There is no silicon channel, gate metal or fixed charge, and the layer was put at the interface by hand. The potentials have no explicit long-range electrostatics. PET-MAD's energies favour large dipoles more than r²SCAN's do, so it probably exaggerates differences between layers. The slab's free faces can set its gap. The melt's height is fixed by an assumed volume for each oxide, which the added thickness mostly repeats.", "note": "This is one small glass. Its step scatters from glass to glass by 0.6 to 1.2 V, depending on the layer, so only the mean of many is a prediction. A state's shares are as the DFT code divides it among the atoms, and another division would give other shares.", "zero_of_the_shifts": "The blank only adds HfO₂ to HfO₂, which should shift nothing, yet its vacuum step lies 0.26 ± 0.05 V from that of the stack with no layer, for an unknown cause. So the zero of these shifts is unsure by about that much, and those from the blank were mostly more negative than the measured ones.", "threshold_shift_of_all_cells_V": {"mean": -1.111, "standard_error": 0.082, "cells": 122, "mean_from_the_stack_with_no_layer": -0.859}, "r2SCAN": {"vacuum_step_hafnia_less_silica_eV": 0.049, "slab_gap_eV": 3.177, "highest_filled_state_shares": {"O": 0.55, "Si": 0.01, "Hf": 0.03, "Tl": 0.42}, "lowest_empty_state_shares": {"O": 0.28, "Si": 0.01, "Hf": 0.05, "Tl": 0.66}, "threshold_shift_V": -0.845, "largest_force_left_eV_per_angstrom": 0.378, "dopants": {"Tl": {"effective_coordination_number": 2.88, "oxygen_bond_angstrom": 2.575, "share_of_its_oxygens_on_Si": 0.33, "share_of_its_oxygens_on_Hf": 0.71}}, "Si_O_Si_bridges": 46, "oxygens_on_one_Si": 4, "O_O_bonds": 0}, "structure_from_the_learned_potentials": {"cell_angstrom": [10.5, 10.5, 29.0], "elements": "O Si O O Si O O O Si O O O Si Si O O Si O O Si Si Si O O O O O O O Si Si O O Si O Si Si O Si O O O O O O O Si O O Si O Si O Si O Si O O O Si O O O Si O O Si Si O O O O O O Hf O O Hf O Hf O Hf O O Hf O O O O O O Hf O O Hf Hf O O Hf O Hf O O O O O O Hf Hf Hf O Hf O Hf Hf O Hf O O O O Hf O O O Hf Hf O O Hf O O O Hf O O Hf O O O Hf O O O Tl Tl O O Tl O Tl O Tl Tl Tl Tl", "tags": "111010011110011110000000011011011100110100001000111110100110100100001011222122221211212122112121111122112111112221121122112212211222121112221221111111111111", "positions_angstrom": [[2.165, 6.384, 14.577], [0.235, 8.38, 11.026], [5.941, 6.144, 9.116], [5.727, 4.44, 7.297], [4.078, 8.194, 11.569], [9.86, 3.636, 5.897], [4.069, 10.345, 7.636], [7.45, 7.894, 10.458], [0.736, 0.77, 11.858], [7.047, 4.068, 9.804], [4.338, 7.979, 9.994], [3.89, 1.062, 5.293], [5.192, 7.603, 6.081], [6.249, 1.177, 10.835], [1.243, 5.073, 12.525], [3.164, 5.866, 9.202], [1.612, 6.351, 9.252], [2.062, 2.992, 5.646], [9.553, 6.292, 6.055], [6.739, 4.906, 8.455], [4.602, 10.347, 6.091], [10.162, 10.208, 6.523], [0.714, 2.523, 7.834], [4.682, 3.587, 5.209], [3.867, 2.398, 7.552], [7.948, 8.655, 13.092], [2.249, 1.337, 12.186], [0.279, 1.008, 5.726], [9.038, 2.498, 9.217], [8.422, 8.581, 9.352], [3.622, 2.554, 5.932], [0.743, 5.223, 10.003], [4.91, 1.549, 11.725], [6.995, 8.678, 11.851], [6.201, 0.14, 6.258], [4.479, 6.776, 8.925], [2.616, 5.868, 13.098], [0.42, 1.251, 10.336], [4.22, 1.172, 8.578], [3.197, 1.003, 9.805], [7.399, 4.626, 5.321], [4.439, 8.884, 5.383], [8.222, 4.952, 7.768], [5.248, 6.187, 5.287], [5.714, 1.321, 9.287], [1.017, 6.368, 7.763], [5.783, 4.693, 5.704], [9.318, 7.638, 8.391], [10.163, 6.968, 11.684], [0.056, 5.372, 11.455], [3.672, 9.731, 11.785], [3.512, 0.774, 11.382], [0.8, 9.603, 11.981], [8.778, 4.847, 6.222], [6.664, 10.19, 11.259], [7.301, 9.563, 6.761], [8.658, 9.953, 5.982], [10.377, 1.457, 13.042], [3.894, 4.934, 13.066], [10.303, 7.266, 7.147], [7.489, 2.152, 11.299], [10.142, 0.188, 8.077], [4.367, 7.405, 7.452], [8.323, 3.286, 10.435], [7.586, 9.566, 8.364], [0.325, 8.695, 6.493], [10.347, 1.604, 8.845], [0.586, 2.57, 6.218], [9.284, 4.282, 11.354], [6.732, 8.081, 6.358], [9.559, 9.233, 10.303], [1.365, 7.82, 9.962], [8.722, 9.378, 21.776], [5.222, 6.655, 21.976], [1.723, 8.129, 23.361], [10.279, 7.009, 16.396], [3.464, 1.733, 23.785], [10.469, 0.292, 22.255], [5.216, 4.125, 21.779], [10.469, 5.541, 22.262], [0.147, 3.012, 19.264], [5.224, 8.128, 23.366], [1.535, 0.574, 17.972], [2.042, 1.178, 15.184], [6.97, 0.291, 22.262], [8.35, 7.577, 18.955], [6.968, 1.73, 23.79], [10.094, 1.804, 16.255], [10.472, 9.424, 23.728], [1.72, 6.654, 21.974], [8.179, 2.328, 18.608], [8.718, 4.028, 19.573], [1.719, 1.405, 21.969], [6.023, 10.42, 17.679], [8.716, 2.877, 23.366], [1.901, 9.724, 19.478], [3.501, 5.218, 20.138], [5.427, 1.881, 19.385], [9.994, 1.347, 18.202], [10.2, 4.341, 14.865], [1.717, 2.876, 23.363], [6.976, 9.424, 23.739], [5.763, 3.946, 17.811], [1.965, 3.613, 15.916], [3.472, 6.985, 23.785], [3.355, 0.435, 20.247], [2.947, 7.231, 12.207], [4.977, 3.819, 19.606], [0.552, 2.474, 14.747], [2.653, 2.014, 16.991], [10.469, 1.73, 23.786], [3.47, 5.541, 22.26], [8.721, 6.655, 21.974], [6.373, 2.002, 17.426], [1.693, 4.363, 19.565], [8.719, 1.408, 21.973], [0.983, 5.462, 15.865], [0.431, 8.312, 19.239], [3.474, 9.427, 23.737], [10.474, 6.982, 23.79], [8.843, 5.082, 17.938], [8.836, 9.354, 19.64], [5.228, 9.375, 21.78], [5.22, 1.404, 21.976], [6.877, 4.897, 20.096], [8.723, 8.128, 23.363], [6.969, 5.54, 22.264], [10.37, 5.439, 20.125], [3.031, 3.14, 18.694], [3.469, 0.291, 22.259], [6.96, 4.173, 23.74], [1.726, 9.376, 21.776], [7.161, 2.498, 15.705], [5.216, 2.879, 23.365], [7.075, 10.255, 20.176], [10.423, 0.224, 20.079], [5.17, 10.341, 19.484], [8.711, 4.127, 21.782], [6.974, 6.981, 23.791], [1.717, 4.126, 21.78], [10.095, 6.685, 18.388], [10.462, 4.173, 23.736], [3.465, 4.176, 23.737], [8.977, 10.192, 17.866], [6.17, 6.677, 18.392], [7.744, 4.782, 15.7], [3.644, 9.06, 18.654], [4.476, 1.661, 16.585], [6.164, 5.37, 12.463], [1.338, 5.508, 17.921], [4.652, 2.775, 14.246], [5.535, 7.974, 12.279], [8.061, 8.313, 15.646], [7.88, 0.873, 14.039], [1.094, 9.357, 15.063], [4.401, 9.395, 16.277]]}, "structure_after_r2SCAN": {"cell_angstrom": [10.5, 10.5, 29.0], "elements": "O Si O O Si O O O Si O O O Si Si O O Si O O Si Si Si O O O O O O O Si Si O O Si O Si Si O Si O O O O O O O Si O O Si O Si O Si O Si O O O Si O O O Si O O Si Si O O O O O O Hf O O Hf O Hf O Hf O O Hf O O O O O O Hf O O Hf Hf O O Hf O Hf O O O O O O Hf Hf Hf O Hf O Hf Hf O Hf O O O O Hf O O O Hf Hf O O Hf O O O Hf O O Hf O O O Hf O O O Tl Tl O O Tl O Tl O Tl Tl Tl Tl", "tags": "111010011110011110000000011011011100110100001000111110100110100100001011222122221211212122112121111122112111112221121122112212211222121112221221111111111111", "positions_angstrom": [[2.003, 6.185, 14.639], [0.213, 8.333, 11.013], [5.947, 6.155, 9.086], [5.727, 4.44, 7.297], [4.053, 8.146, 11.622], [9.86, 3.636, 5.897], [4.069, 10.345, 7.636], [7.387, 7.879, 10.38], [0.682, 0.717, 11.842], [7.035, 4.059, 9.788], [4.302, 7.924, 10.04], [3.89, 1.062, 5.293], [5.192, 7.603, 6.081], [6.218, 1.152, 10.863], [1.211, 5.02, 12.5], [3.171, 5.841, 9.171], [1.616, 6.316, 9.249], [2.062, 2.992, 5.646], [9.553, 6.292, 6.055], [6.739, 4.906, 8.455], [4.602, 10.347, 6.091], [10.162, 10.208, 6.523], [0.714, 2.523, 7.834], [4.682, 3.587, 5.209], [3.867, 2.398, 7.552], [8.043, 8.504, 12.926], [2.201, 1.266, 12.188], [0.279, 1.008, 5.726], [9.026, 2.477, 9.207], [8.409, 8.571, 9.342], [3.622, 2.554, 5.932], [0.75, 5.176, 9.981], [4.868, 1.523, 11.736], [6.972, 8.64, 11.795], [6.201, 0.14, 6.258], [4.479, 6.776, 8.925], [2.548, 5.801, 13.149], [0.437, 1.222, 10.31], [4.22, 1.172, 8.578], [3.185, 0.982, 9.797], [7.399, 4.626, 5.321], [4.439, 8.884, 5.383], [8.222, 4.952, 7.768], [5.248, 6.187, 5.287], [5.699, 1.311, 9.298], [1.017, 6.368, 7.763], [5.783, 4.693, 5.704], [9.318, 7.638, 8.391], [10.141, 6.916, 11.647], [0.04, 5.321, 11.425], [3.654, 9.692, 11.785], [3.479, 0.735, 11.378], [0.781, 9.548, 11.964], [8.778, 4.847, 6.222], [6.631, 10.159, 11.261], [7.301, 9.563, 6.761], [8.658, 9.953, 5.982], [10.216, 1.382, 12.922], [3.835, 4.883, 13.103], [10.303, 7.266, 7.147], [7.451, 2.136, 11.28], [10.142, 0.188, 8.077], [4.367, 7.405, 7.452], [8.294, 3.25, 10.426], [7.586, 9.566, 8.364], [0.325, 8.695, 6.493], [10.347, 1.604, 8.845], [0.586, 2.57, 6.218], [9.27, 4.246, 11.318], [6.732, 8.081, 6.358], [9.541, 9.204, 10.3], [1.362, 7.776, 9.968], [8.17, 9.056, 21.736], [4.671, 6.333, 21.936], [1.172, 7.807, 23.321], [9.926, 6.733, 16.302], [2.913, 1.412, 23.745], [9.918, -0.029, 22.215], [4.664, 3.804, 21.739], [9.918, 5.22, 22.222], [-0.401, 2.73, 19.323], [4.673, 7.806, 23.326], [1.003, 0.289, 17.979], [1.516, 0.857, 15.202], [6.419, -0.031, 22.222], [7.842, 7.294, 18.846], [6.417, 1.409, 23.75], [9.617, 1.627, 16.29], [9.921, 9.102, 23.688], [1.169, 6.333, 21.934], [7.659, 2.062, 18.607], [8.177, 3.768, 19.543], [1.167, 1.083, 21.929], [5.501, 10.062, 17.682], [8.165, 2.556, 23.326], [1.366, 9.405, 19.452], [2.966, 4.905, 20.097], [4.873, 1.547, 19.377], [9.527, 1.094, 18.248], [9.912, 4.151, 14.758], [1.165, 2.555, 23.323], [6.424, 9.103, 23.699], [5.252, 3.578, 17.762], [1.598, 3.314, 15.863], [2.92, 6.663, 23.745], [2.805, 0.114, 20.21], [2.922, 7.209, 12.318], [4.438, 3.502, 19.571], [0.132, 2.242, 14.755], [2.179, 1.677, 16.98], [9.917, 1.408, 23.746], [2.919, 5.22, 22.22], [8.17, 6.333, 21.934], [5.854, 1.622, 17.487], [1.161, 4.072, 19.542], [8.168, 1.086, 21.933], [0.694, 5.218, 15.801], [-0.109, 8.018, 19.152], [2.923, 9.105, 23.697], [9.922, 6.66, 23.75], [8.306, 4.796, 17.87], [8.286, 9.052, 19.591], [4.676, 9.054, 21.74], [4.669, 1.082, 21.936], [6.321, 4.602, 20.037], [8.172, 7.807, 23.323], [6.418, 5.218, 22.224], [9.835, 5.172, 20.057], [2.486, 2.823, 18.673], [2.918, -0.031, 22.219], [6.408, 3.851, 23.7], [1.175, 9.054, 21.736], [6.783, 1.895, 15.716], [4.665, 2.557, 23.325], [6.531, 9.938, 20.139], [9.881, -0.091, 20.047], [4.608, 9.986, 19.483], [8.159, 3.806, 21.742], [6.422, 6.659, 23.751], [1.165, 3.804, 21.74], [9.584, 6.386, 18.282], [9.91, 3.851, 23.696], [2.914, 3.854, 23.697], [8.396, 10.012, 17.865], [5.713, 6.323, 18.204], [7.342, 4.166, 15.667], [3.091, 8.748, 18.602], [3.986, 1.308, 16.562], [6.064, 5.226, 12.439], [0.832, 5.167, 17.858], [4.28, 2.608, 14.321], [5.533, 7.937, 12.296], [7.632, 7.303, 15.113], [7.846, -0.139, 15.431], [0.633, 9.047, 14.83], [3.921, 9.074, 16.222]]}, "run_times": ["melt and quench of 2 cells with the learned potential PET-MAD, 64 runs (156 atoms): 1,839 to 5,260 s each on 4 vCPUs (AMD EPYC, Intel Xeon).", "r²SCAN relaxation, 122 runs (156 atoms): 89 to 1,435 s each on 16 vCPUs (AMD EPYC, Intel Xeon).", "HSE06 single point, 4 runs (156 atoms): 441 to 870 s each on 16 vCPUs (AMD EPYC, Intel Xeon)."]}